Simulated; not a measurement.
{"series": "CH3CH2CH2* → CH3CH2CH* + H*, on the clean faces of conductors", "what_changes": "the face", "about": "These values are gathered from the members' own records, and the series may have further members that aren't given here. A pair of members is compared in the methods that have both. The methods disagree on it if two put it in opposite orders, each by more than any stated margin, and it's otherwise too close to tell if one is within that margin. Signs are counted likewise. A percentage is null where the mean size is within the margin. Agreement between methods doesn't show that they're right.", "quantities": [{"quantity": "the reaction's energy, in eV", "methods_and_checks": ["Plane-wave PAW DFT. rev-vdW-DF2 made the structures and vibrations, from starts that learned potentials proposed, and r²SCAN+rVV10, optB88-vdW and RPBE are single points on those structures. optB88-vdW is close kin to rev-vdW-DF2, so their agreement shows little, and RPBE has no dispersion, so it binds large fragments too weakly. A star marks what is adsorbed. Each fragment is alone in its cell on a clean face, where a film that grows is crowded and rough. Energies are electronic, with no zero-point energy unless they say so. Against 9 binding energies of H, O and small molecules on Ru, Rh and Ir, derived from measurements, the mean absolute error was 0.33 eV (29% of the mean size) in rev-vdW-DF2, 0.49 (43%) in r²SCAN+rVV10, 0.33 (29%) in optB88-vdW and 0.29 (25%) in RPBE. In rev-vdW-DF2, all of them were too strong. RPBE's error is mostly that of NH₃ and two alkanes, which it binds too weakly or not at all. In rev-vdW-DF2, 7 differences between them of over 0.2 eV (0.61 on average) were 25% off, and 100% had the right sign. So rev-vdW-DF2 missed our pass mark (0.2 eV and 25%, with differences under 50% off and 85% right in sign). Trends between faces are barely tested. No measured case had a halogen, a precursor or a large ligand, or was on Mo or a compound."], "members": [{"member": "Al₃Sc(111)", "rev-vdW-DF2": -0.35, "r²SCAN+rVV10": -0.41, "optB88-vdW": -0.37, "RPBE": -0.18}, {"member": "Al₃Ta(110)", "rev-vdW-DF2": 0.58, "r²SCAN+rVV10": 0.64, "optB88-vdW": 0.57, "RPBE": 0.69}, {"member": "Al₃Ti(110)", "rev-vdW-DF2": 0.2, "r²SCAN+rVV10": 0.19, "optB88-vdW": 0.23, "RPBE": 0.53}, {"member": "C49-TiSi₂(021)", "rev-vdW-DF2": 0.45, "r²SCAN+rVV10": 0.46, "optB88-vdW": 0.45, "RPBE": 0.58}, {"member": "C54-TiSi₂(111)", "rev-vdW-DF2": 0.34, "r²SCAN+rVV10": 0.4, "optB88-vdW": 0.36, "RPBE": 0.53}, {"member": "C54-TiSi₂(131)", "rev-vdW-DF2": -0.08, "r²SCAN+rVV10": -0.03, "optB88-vdW": -0.03, "RPBE": 0.12}, {"member": "Co(0001)", "rev-vdW-DF2": -0.15, "r²SCAN+rVV10": 0.08, "optB88-vdW": -0.13, "RPBE": -0.18}, {"member": "CoSi(100)", "rev-vdW-DF2": 0.39, "r²SCAN+rVV10": 0.38, "optB88-vdW": 0.46, "RPBE": 0.4}, {"member": "CsCl-type RuSi(110)", "rev-vdW-DF2": 0.39, "r²SCAN+rVV10": 0.36, "optB88-vdW": 0.48, "RPBE": 0.54}, {"member": "D0₂₃-ZrAl₃(110)", "rev-vdW-DF2": -0.14, "r²SCAN+rVV10": -0.16, "optB88-vdW": -0.14, "RPBE": -0.04}, {"member": "HfSi(210)", "rev-vdW-DF2": -0.39, "r²SCAN+rVV10": -0.43, "optB88-vdW": -0.32, "RPBE": -0.1}, {"member": "Ir(100)", "rev-vdW-DF2": -0.5, "r²SCAN+rVV10": -0.61, "optB88-vdW": -0.44, "RPBE": -0.39}, {"member": "Ir(111)", "rev-vdW-DF2": -0.23, "r²SCAN+rVV10": -0.32, "optB88-vdW": -0.14, "RPBE": -0.13}, {"member": "Ir(211)", "rev-vdW-DF2": -0.51, "r²SCAN+rVV10": -0.54, "optB88-vdW": -0.5, "RPBE": -0.5}, {"member": "IrSi(011)", "rev-vdW-DF2": 0.49, "r²SCAN+rVV10": 0.32, "optB88-vdW": 0.67, "RPBE": 0.74}, {"member": "Mo(110)", "rev-vdW-DF2": -0.33, "r²SCAN+rVV10": -0.37, "optB88-vdW": -0.3, "RPBE": -0.28}, {"member": "Mo(321)", "rev-vdW-DF2": -0.11, "r²SCAN+rVV10": -0.17, "optB88-vdW": -0.04, "RPBE": 0.06}, {"member": "Mo₃Si(110)", "rev-vdW-DF2": 0.66, "r²SCAN+rVV10": 0.7, "optB88-vdW": 0.74, "RPBE": 0.77}, {"member": "Mo₅Si₃(110)", "rev-vdW-DF2": -0.09, "r²SCAN+rVV10": -0.15, "optB88-vdW": -0.09, "RPBE": -0.22}, {"member": "Ni(111)", "rev-vdW-DF2": -0.28, "r²SCAN+rVV10": -0.18, "optB88-vdW": -0.26, "RPBE": -0.31}, {"member": "NiSi(010)", "rev-vdW-DF2": -0.08, "r²SCAN+rVV10": -0.17, "optB88-vdW": -0.07, "RPBE": 0.0}, {"member": "NiSi(111)", "rev-vdW-DF2": 0.09, "r²SCAN+rVV10": -0.01, "optB88-vdW": 0.11, "RPBE": 0.31}, {"member": "NiSi₂(111)", "rev-vdW-DF2": 0.98, "r²SCAN+rVV10": 1.01, "optB88-vdW": 0.98, "RPBE": 1.2}, {"member": "Ni₂Al₃(10-11)", "rev-vdW-DF2": -0.01, "r²SCAN+rVV10": 0.03, "optB88-vdW": -0.06, "RPBE": 0.02}, {"member": "Pt(111)", "rev-vdW-DF2": -0.05, "r²SCAN+rVV10": -0.17, "optB88-vdW": 0.08, "RPBE": 0.08}, {"member": "PtSi(011)", "rev-vdW-DF2": 0.75, "r²SCAN+rVV10": 0.7, "optB88-vdW": 0.79, "RPBE": 0.96}, {"member": "Rh(100)", "rev-vdW-DF2": -0.34, "r²SCAN+rVV10": -0.45, "optB88-vdW": -0.24, "RPBE": -0.22}, {"member": "Rh(111)", "rev-vdW-DF2": -0.4, "r²SCAN+rVV10": -0.45, "optB88-vdW": -0.31, "RPBE": -0.45}, {"member": "Rh(211)", "rev-vdW-DF2": -0.2, "r²SCAN+rVV10": -0.22, "optB88-vdW": -0.19, "RPBE": -0.18}, {"member": "Ru(0001)", "rev-vdW-DF2": -0.47, "r²SCAN+rVV10": -0.5, "optB88-vdW": -0.45, "RPBE": -0.56}, {"member": "Ru(10-11)", "rev-vdW-DF2": -0.48, "r²SCAN+rVV10": -0.51, "optB88-vdW": -0.44, "RPBE": -0.58}, {"member": "Ru(10-15)", "rev-vdW-DF2": -0.16, "r²SCAN+rVV10": -0.18, "optB88-vdW": -0.2, "RPBE": -0.18}, {"member": "RuAl(100)", "rev-vdW-DF2": 0.79, "r²SCAN+rVV10": 1.06, "optB88-vdW": 0.72, "RPBE": 0.87}, {"member": "ScSi(010)", "rev-vdW-DF2": 0.79, "r²SCAN+rVV10": 0.84, "optB88-vdW": 0.77, "RPBE": 1.02}, {"member": "TaSi₂(10-12)", "rev-vdW-DF2": 0.18, "r²SCAN+rVV10": 0.18, "optB88-vdW": 0.2, "RPBE": 0.41}, {"member": "TiN(100)", "rev-vdW-DF2": 1.31, "r²SCAN+rVV10": 1.37, "optB88-vdW": 1.37, "RPBE": 1.64}, {"member": "TiSi(210)", "rev-vdW-DF2": -0.25, "r²SCAN+rVV10": -0.25, "optB88-vdW": -0.23, "RPBE": -0.1}, {"member": "Ti₅Si₃(0001)", "note": "CH3CH2CH2* has no spin in r²SCAN+rVV10, which would make the slab a stronger magnet. Its energy includes rev-vdW-DF2's change with spin less the clean slab's, of -0.04 eV. CH3CH2CH2* had the program's warning on its electronic state: unconfirmed state. CH3CH2CH* has no spin in r²SCAN+rVV10, which would make the slab a stronger magnet. Its energy includes rev-vdW-DF2's change with spin less the clean slab's, of -0.01 eV. CH3CH2CH* had the program's warning on its electronic state: unconfirmed state. H* has no spin in r²SCAN+rVV10, which would make the slab a stronger magnet. Its energy includes rev-vdW-DF2's change with spin less the clean slab's, of -0.03 eV. H* had the program's warning on its electronic state: changed order, unconfirmed state.", "rev-vdW-DF2": -0.74, "r²SCAN+rVV10": -0.77, "optB88-vdW": -0.71, "RPBE": -0.57}, {"member": "ZrSi₂(021)", "rev-vdW-DF2": 0.32, "r²SCAN+rVV10": 0.32, "optB88-vdW": 0.32, "RPBE": 0.43}, {"member": "hexagonal MoSi₂(10-11)", "rev-vdW-DF2": -0.1, "r²SCAN+rVV10": -0.16, "optB88-vdW": -0.07, "RPBE": -0.04}, {"member": "tetragonal MoSi₂(110)", "rev-vdW-DF2": -0.08, "r²SCAN+rVV10": -0.11, "optB88-vdW": 0.05, "RPBE": 0.18}, {"member": "tetragonal MoSi₂(112)", "rev-vdW-DF2": 0.39, "r²SCAN+rVV10": 0.37, "optB88-vdW": 0.41, "RPBE": 0.5}, {"member": "β-Mo₂N(001)", "rev-vdW-DF2": -0.2, "r²SCAN+rVV10": -0.09, "optB88-vdW": -0.02, "RPBE": 0.18}, {"member": "γ-TiAl(110)", "rev-vdW-DF2": -0.58, "r²SCAN+rVV10": -0.68, "optB88-vdW": -0.46, "RPBE": 0.02}, {"member": "δ-Ni₂Si(100)", "rev-vdW-DF2": 0.32, "r²SCAN+rVV10": 0.37, "optB88-vdW": 0.33, "RPBE": 0.4}, {"member": "ε-TaN(10-11)", "rev-vdW-DF2": -0.54, "r²SCAN+rVV10": -0.54, "optB88-vdW": -0.55, "RPBE": -0.51}, {"member": "η₂-CuAl(001)", "rev-vdW-DF2": 0.52, "r²SCAN+rVV10": 0.71, "optB88-vdW": 0.42, "RPBE": 0.65}, {"member": "θ-CuAl₂(001)", "rev-vdW-DF2": 0.02, "r²SCAN+rVV10": -0.09, "optB88-vdW": -0.02, "RPBE": 0.21}, {"member": "θ-CuAl₂(101)", "rev-vdW-DF2": 0.54, "r²SCAN+rVV10": 0.46, "optB88-vdW": 0.58, "RPBE": 0.68}], "agreement": {"margin": 0.05, "all methods but RPBE": {"on_each_member's_sign": {"agree": 40, "disagree": 2, "too_close_to_tell": 7}, "on_each_pair's_order": {"agree": 995, "disagree": 40, "too_close_to_tell": 141}}, "all methods": {"on_each_member's_sign": {"agree": 36, "disagree": 7, "too_close_to_tell": 6}, "on_each_pair's_order": {"agree": 943, "disagree": 89, "too_close_to_tell": 144}}, "r²SCAN+rVV10 against rev-vdW-DF2": {"on_each_member's_sign": {"agree": 43, "disagree": 1, "too_close_to_tell": 5}, "on_each_pair's_order": {"agree": 1036, "disagree": 17, "too_close_to_tell": 123}, "mean_difference": -0.00878, "mean_absolute_difference_as_percent_of_the_mean_size": 17.1, "mean_absolute_difference_in_changes_between_members_as_percent_of_their_mean_size": 17.5}, "optB88-vdW against rev-vdW-DF2": {"on_each_member's_sign": {"agree": 42, "disagree": 0, "too_close_to_tell": 7}, "on_each_pair's_order": {"agree": 1047, "disagree": 8, "too_close_to_tell": 121}, "mean_difference": 0.0337, "mean_absolute_difference_as_percent_of_the_mean_size": 12.9, "mean_absolute_difference_in_changes_between_members_as_percent_of_their_mean_size": 12.0}, "RPBE against rev-vdW-DF2": {"on_each_member's_sign": {"agree": 38, "disagree": 4, "too_close_to_tell": 7}, "on_each_pair's_order": {"agree": 1009, "disagree": 45, "too_close_to_tell": 122}, "mean_difference": 0.129, "mean_absolute_difference_as_percent_of_the_mean_size": 39.5, "mean_absolute_difference_in_changes_between_members_as_percent_of_their_mean_size": 27.7}}}, {"quantity": "the barrier, as the rise from the reactants to the highest of them, the top and the products, in eV", "methods_and_checks": ["Plane-wave PAW DFT. rev-vdW-DF2 made the structures and vibrations, from starts that learned potentials proposed, and r²SCAN+rVV10, optB88-vdW and RPBE are single points on those structures. optB88-vdW is close kin to rev-vdW-DF2, so their agreement shows little, and RPBE has no dispersion, so it binds large fragments too weakly. A star marks what is adsorbed. Each fragment is alone in its cell on a clean face, where a film that grows is crowded and rough. Energies are electronic, with no zero-point energy unless they say so. Against 15 barriers of small molecules on Ru, Rh, Ir and NiAl, derived from measurements (three are those of functionals that match molecular beams, one of them RPBE), the mean absolute error was 0.41 eV (46% of the mean size) in rev-vdW-DF2, 0.50 (55%) in r²SCAN+rVV10, 0.35 (39%) in optB88-vdW and 0.16 (18%) in RPBE. On average rev-vdW-DF2 put the 7 from the gas 0.56 eV (77%) too low, the 5 splittings on the surface 0.29 eV (31%) too low and the 3 recombinations 0.28 eV (22%) too high. In rev-vdW-DF2, 29 differences between them of over 0.2 eV (0.87 on average) were 58% off, and 86% had the right sign. So rev-vdW-DF2 missed our pass mark (0.2 eV and 25%, with differences under 50% off and 85% right in sign). RPBE met it. Trends between faces are barely tested. No measured case had a halogen, a precursor or a large ligand, or was on Mo or a silicide."], "members": [{"member": "Al₃Sc(111)", "rev-vdW-DF2": 0.92, "r²SCAN+rVV10": 0.96, "optB88-vdW": 0.94, "RPBE": 1.06}, {"member": "Al₃Ta(110)", "rev-vdW-DF2": 1.54, "r²SCAN+rVV10": 1.52, "optB88-vdW": 1.67, "RPBE": 1.81}, {"member": "Al₃Ti(110)", "rev-vdW-DF2": 1.0, "r²SCAN+rVV10": 0.98, "optB88-vdW": 1.11, "RPBE": 1.31}, {"member": "C49-TiSi₂(021)", "rev-vdW-DF2": 0.93, "r²SCAN+rVV10": 1.01, "optB88-vdW": 0.95, "RPBE": 1.06}, {"member": "C54-TiSi₂(111)", "rev-vdW-DF2": 0.88, "r²SCAN+rVV10": 0.92, "optB88-vdW": 0.91, "RPBE": 0.95}, {"member": "C54-TiSi₂(131)", "rev-vdW-DF2": 0.75, "r²SCAN+rVV10": 0.83, "optB88-vdW": 0.78, "RPBE": 0.85}, {"member": "Co(0001)", "rev-vdW-DF2": 0.48, "r²SCAN+rVV10": 0.68, "optB88-vdW": 0.49, "RPBE": 0.47}, {"member": "CoSi(100)", "rev-vdW-DF2": 0.58, "r²SCAN+rVV10": 0.63, "optB88-vdW": 0.59, "RPBE": 0.6}, {"member": "CsCl-type RuSi(110)", "rev-vdW-DF2": 0.69, "r²SCAN+rVV10": 0.66, "optB88-vdW": 0.81, "RPBE": 0.85}, {"member": "D0₂₃-ZrAl₃(110)", "rev-vdW-DF2": 1.27, "r²SCAN+rVV10": 1.29, "optB88-vdW": 1.35, "RPBE": 1.41}, {"member": "HfSi(210)", "rev-vdW-DF2": 0.67, "r²SCAN+rVV10": 0.66, "optB88-vdW": 0.78, "RPBE": 0.91}, {"member": "Ir(100)", "rev-vdW-DF2": 0.1, "r²SCAN+rVV10": 0.04, "optB88-vdW": 0.16, "RPBE": 0.18}, {"member": "Ir(111)", "rev-vdW-DF2": 0.27, "r²SCAN+rVV10": 0.2, "optB88-vdW": 0.39, "RPBE": 0.31}, {"member": "Ir(211)", "rev-vdW-DF2": 0.11, "r²SCAN+rVV10": 0.1, "optB88-vdW": 0.12, "RPBE": 0.12}, {"member": "IrSi(011)", "rev-vdW-DF2": 1.02, "r²SCAN+rVV10": 1.01, "optB88-vdW": 1.09, "RPBE": 1.17}, {"member": "Mo(110)", "rev-vdW-DF2": 0.58, "r²SCAN+rVV10": 0.63, "optB88-vdW": 0.61, "RPBE": 0.66}, {"member": "Mo(321)", "rev-vdW-DF2": 0.66, "r²SCAN+rVV10": 0.7, "optB88-vdW": 0.79, "RPBE": 0.87}, {"member": "Mo₃Si(110)", "rev-vdW-DF2": 0.89, "r²SCAN+rVV10": 0.98, "optB88-vdW": 0.96, "RPBE": 0.96}, {"member": "Mo₅Si₃(110)", "rev-vdW-DF2": 0.77, "r²SCAN+rVV10": 0.85, "optB88-vdW": 0.8, "RPBE": 0.83}, {"member": "Ni(111)", "rev-vdW-DF2": 0.41, "r²SCAN+rVV10": 0.48, "optB88-vdW": 0.44, "RPBE": 0.39}, {"member": "NiSi(010)", "rev-vdW-DF2": 1.31, "r²SCAN+rVV10": 1.37, "optB88-vdW": 1.32, "RPBE": 1.38}, {"member": "NiSi(111)", "rev-vdW-DF2": 1.33, "r²SCAN+rVV10": 1.35, "optB88-vdW": 1.42, "RPBE": 1.47}, {"member": "NiSi₂(111)", "rev-vdW-DF2": 1.76, "r²SCAN+rVV10": 1.88, "optB88-vdW": 1.82, "RPBE": 2.0}, {"member": "Ni₂Al₃(10-11)", "rev-vdW-DF2": 1.4, "r²SCAN+rVV10": 1.48, "optB88-vdW": 1.44, "RPBE": 1.47}, {"member": "Pt(111)", "rev-vdW-DF2": 0.66, "r²SCAN+rVV10": 0.6, "optB88-vdW": 0.79, "RPBE": 0.75}, {"member": "PtSi(011)", "rev-vdW-DF2": 1.71, "r²SCAN+rVV10": 1.82, "optB88-vdW": 1.78, "RPBE": 1.99}, {"member": "Rh(100)", "rev-vdW-DF2": 0.26, "r²SCAN+rVV10": 0.24, "optB88-vdW": 0.28, "RPBE": 0.31}, {"member": "Rh(111)", "rev-vdW-DF2": 0.23, "r²SCAN+rVV10": 0.24, "optB88-vdW": 0.27, "RPBE": 0.24}, {"member": "Rh(211)", "rev-vdW-DF2": 0.31, "r²SCAN+rVV10": 0.32, "optB88-vdW": 0.34, "RPBE": 0.32}, {"member": "Ru(0001)", "rev-vdW-DF2": 0.22, "r²SCAN+rVV10": 0.25, "optB88-vdW": 0.25, "RPBE": 0.09}, {"member": "Ru(10-11)", "rev-vdW-DF2": 0.42, "r²SCAN+rVV10": 0.45, "optB88-vdW": 0.44, "RPBE": 0.38}, {"member": "Ru(10-15)", "rev-vdW-DF2": 0.5, "r²SCAN+rVV10": 0.53, "optB88-vdW": 0.47, "RPBE": 0.47}, {"member": "RuAl(100)", "rev-vdW-DF2": 1.82, "r²SCAN+rVV10": 1.89, "optB88-vdW": 1.92, "RPBE": 2.02}, {"member": "ScSi(010)", "rev-vdW-DF2": 1.67, "r²SCAN+rVV10": 1.81, "optB88-vdW": 1.69, "RPBE": 1.76}, {"member": "TaSi₂(10-12)", "rev-vdW-DF2": 0.76, "r²SCAN+rVV10": 0.87, "optB88-vdW": 0.78, "RPBE": 0.85}, {"member": "TiN(100)", "rev-vdW-DF2": 1.85, "r²SCAN+rVV10": 2.1, "optB88-vdW": 1.99, "RPBE": 2.29}, {"member": "TiSi(210)", "rev-vdW-DF2": 0.68, "r²SCAN+rVV10": 0.7, "optB88-vdW": 0.72, "RPBE": 0.73}, {"member": "Ti₅Si₃(0001)", "note": "CH3CH2CH2* has no spin in r²SCAN+rVV10, which would make the slab a stronger magnet. Its energy includes rev-vdW-DF2's change with spin less the clean slab's, of -0.04 eV. CH3CH2CH2* had the program's warning on its electronic state: unconfirmed state. CH3CH2CH* has no spin in r²SCAN+rVV10, which would make the slab a stronger magnet. Its energy includes rev-vdW-DF2's change with spin less the clean slab's, of -0.01 eV. CH3CH2CH* had the program's warning on its electronic state: unconfirmed state. H* has no spin in r²SCAN+rVV10, which would make the slab a stronger magnet. Its energy includes rev-vdW-DF2's change with spin less the clean slab's, of -0.03 eV. H* had the program's warning on its electronic state: changed order, unconfirmed state. The top has no spin in r²SCAN+rVV10, which would make the slab a stronger magnet. Its energy includes rev-vdW-DF2's change with spin less the clean slab's, of -0.01 eV. The top had the program's warning on its electronic state: unconfirmed state. ", "rev-vdW-DF2": 0.98, "r²SCAN+rVV10": 1.06, "optB88-vdW": 0.99, "RPBE": 1.12}, {"member": "ZrSi₂(021)", "rev-vdW-DF2": 1.03, "r²SCAN+rVV10": 1.12, "optB88-vdW": 1.05, "RPBE": 1.15}, {"member": "hexagonal MoSi₂(10-11)", "rev-vdW-DF2": 0.76, "r²SCAN+rVV10": 0.82, "optB88-vdW": 0.83, "RPBE": 1.01}, {"member": "tetragonal MoSi₂(110)", "rev-vdW-DF2": 0.59, "r²SCAN+rVV10": 0.66, "optB88-vdW": 0.69, "RPBE": 0.78}, {"member": "tetragonal MoSi₂(112)", "rev-vdW-DF2": 1.44, "r²SCAN+rVV10": 1.48, "optB88-vdW": 1.52, "RPBE": 1.62}, {"member": "β-Mo₂N(001)", "rev-vdW-DF2": 0.55, "r²SCAN+rVV10": 0.63, "optB88-vdW": 0.64, "RPBE": 0.82}, {"member": "γ-TiAl(110)", "rev-vdW-DF2": 0.68, "r²SCAN+rVV10": 0.67, "optB88-vdW": 0.84, "RPBE": 1.26}, {"member": "δ-Ni₂Si(100)", "rev-vdW-DF2": 0.63, "r²SCAN+rVV10": 0.66, "optB88-vdW": 0.64, "RPBE": 0.75}, {"member": "ε-TaN(10-11)", "rev-vdW-DF2": 0.82, "r²SCAN+rVV10": 0.87, "optB88-vdW": 0.82, "RPBE": 0.81}, {"member": "η₂-CuAl(001)", "rev-vdW-DF2": 1.82, "r²SCAN+rVV10": 1.84, "optB88-vdW": 1.89, "RPBE": 1.93}, {"member": "θ-CuAl₂(001)", "rev-vdW-DF2": 1.46, "r²SCAN+rVV10": 1.4, "optB88-vdW": 1.51, "RPBE": 1.66}, {"member": "θ-CuAl₂(101)", "rev-vdW-DF2": 1.28, "r²SCAN+rVV10": 1.24, "optB88-vdW": 1.35, "RPBE": 1.4}], "agreement": {"margin": 0.05, "all methods but RPBE": {"on_each_member's_sign": {"agree": 48, "disagree": 0, "too_close_to_tell": 1}, "on_each_pair's_order": {"agree": 1017, "disagree": 9, "too_close_to_tell": 150}}, "all methods": {"on_each_member's_sign": {"agree": 48, "disagree": 0, "too_close_to_tell": 1}, "on_each_pair's_order": {"agree": 992, "disagree": 33, "too_close_to_tell": 151}}, "r²SCAN+rVV10 against rev-vdW-DF2": {"on_each_member's_sign": {"agree": 48, "disagree": 0, "too_close_to_tell": 1}, "on_each_pair's_order": {"agree": 1051, "disagree": 3, "too_close_to_tell": 122}, "mean_difference": 0.0414, "mean_absolute_difference_as_percent_of_the_mean_size": 6.6, "mean_absolute_difference_in_changes_between_members_as_percent_of_their_mean_size": 12.4}, "optB88-vdW against rev-vdW-DF2": {"on_each_member's_sign": {"agree": 49, "disagree": 0}, "on_each_pair's_order": {"agree": 1063, "disagree": 2, "too_close_to_tell": 111}, "mean_difference": 0.0567, "mean_absolute_difference_as_percent_of_the_mean_size": 6.5, "mean_absolute_difference_in_changes_between_members_as_percent_of_their_mean_size": 9.0}, "RPBE against rev-vdW-DF2": {"on_each_member's_sign": {"agree": 49, "disagree": 0}, "on_each_pair's_order": {"agree": 1048, "disagree": 25, "too_close_to_tell": 103}, "mean_difference": 0.126, "mean_absolute_difference_as_percent_of_the_mean_size": 15.3, "mean_absolute_difference_in_changes_between_members_as_percent_of_their_mean_size": 23.8}}}]}